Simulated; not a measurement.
{"molecule": "NiI2", "what": "How nickel diiodide ionises, takes up an electron and breaks into ions, in the gas", "formula": "I2Ni", "about": "Each species is calculated as one molecule in vacuum, in its lowest form found. Molecules are chosen to fill series, and some have never been made.", "series": ["The ions of MI2, in the gas", "The ions of NiIX, in the gas", "The ions of NiX2, in the gas", "The ions of NiH₂₋ₙIₙ, in the gas", "The ions of NiI₂₋ₙ(NH2)ₙ, in the gas", "Ions by the loss of I from MI2, in the gas", "Ions by the loss of I from NiIX, in the gas", "Ions by the loss of X from NiIX, in the gas", "Ions by the loss of X from NiX2, in the gas"], "method": {"program": "PySCF 2.15.1, with density fitting. Our own code converges most of its orbitals, by direct minimisation, moves the atoms, and does some of its sums in a faster order.", "structures": "Relaxed in ωB97X-D3(BJ) and def2-TZVP (def2-SVP on C and H past 12 atoms), with core potentials beyond Kr, and with diffuse s and p functions for an anion. Differences of its forces gave the harmonic vibrations. Hirshfeld's charges and spins rest on spherical, spin-restricted Hartree–Fock atoms in their ground configurations, with fractional fillings.", "search": "A neutral's shapes, conformers and spins were searched with the learned potential OrbMol-v2, and then with DFT. Each ion was relaxed in its likely spins, first in def2-SVP, from the neutral's structure, from forms that the potential proposed and, with up to 8 atoms, from stretched and bent ones. It's the lowest form that any start reached, even if its bonds changed. Other isomers weren't searched for, and may lie lower.", "energies": "Differences of single points on those structures, with all electrons and scalar relativity (X2C), in x2c-TZVPPall with diffuse s, p and d functions (on H, x2c-TZVPall with a diffuse s). Each electronic state is the lowest found in ωB97X-D3(BJ), and the other methods start from it. Open shells are unrestricted, and so is a singlet where that was found to lower it. The main method is ωB97M-V, whose VV10 term is added after convergence, and B2GP-PLYP is a double hybrid. Each species has the spin that is lowest in ωB97M-V, unless all three other functionals put another lower. PBE0, and r²SCAN more so, tend to spread a hole or an extra electron too widely, which makes such ions too stable. An anion counts only if it holds its electron, in ωB97M-V and at its own structure, since the energy of one that doesn't depends on the basis.", "CCSD(T)": "On BHandHLYP's determinant of the same state, in x2c-QZVPPall with diffuse s to f functions (on H, x2c-TZVPPall with diffuse s and p). The empty orbitals are cut to the natural ones with fillings over about 10⁻⁴, and MP2 adds the rest. The valence is correlated, with the outer core of groups 1 to 12 and the filled d shell of groups 13 and 14. It isn't extrapolated to a complete basis.", "shared_terms": "Every method's value includes the same spin–orbit shift, from two-component X2C with Boettger's screening, in a split-valence basis, with 30% exact and 70% non-collinear Slater exchange, whose spin part is scaled where a transition metal's spin would otherwise change. In tests that scaling itself lowered a state by up to 0.14 eV (2% of an ionisation energy), and which states had it isn't recorded. The shift can also miss much of a degenerate level's lowering, which matters most in small radicals of heavy metals. Adiabatic values and thresholds are for 0 K, with the same unscaled zero-point energies. Vertical ones have none. An affinity is positive where the anion lies below the neutral.", "neutrals_whose_search_was_refined_in_PBE0-D3(BJ)_in_dft": ["NiI2", "NiI"]}, "checks_against_measurements": ["On 24 measured vertical ionisation energies of transition metals' compounds (d⁰ and d¹⁰ halides and oxides, metallocenes and two carbonyls), ωB97M-V is off by a mean of 0.22 eV (2.3%), which passes the limit of 5% that was set beforehand, as do its trends. It had no case like this one, so this counts as unchecked.", "On 23 measured adiabatic ionisation energies of transition metals' compounds (small oxides, carbonyls, Cp compounds and three monofluorides), ωB97M-V is off by a mean of 0.22 eV (2.9%), which passes the limit of 5% that was set beforehand, as do its trends. It had no case like this one, so this counts as unchecked.", "On 36 measured adiabatic electron affinities of transition metals' compounds (mostly oxides and carbonyls, with only two halides), ωB97M-V is off by a mean of 0.20 eV (9.8%), which passes the limit of 12% that was set beforehand, as do its trends. It had no case like this one, so this counts as unchecked.", "On 14 measured vertical detachment energies (two thirds of them of metal halides' closed-shell anions), ωB97M-V is off by a mean of 0.13 eV (2.7%), but that is too few to judge. It gave no value for 1 more. Its mean signed error is -2.0%, and its largest is 0.22 eV. Its differences between related molecules are 17% off, and 5 of the 5 that are clearly not zero have the right sign. The other methods' mean errors are PBE0-D3(BJ) 11.1% on 14, r²SCAN-D4 15.0% on 14, B2GP-PLYP-D3(BJ) 5.4% on 14, CCSD(T) 1.2% on 14.", "On 16 measured thresholds of dissociative ionisation (of halomethanes, three hydrides and three carbonyls), ωB97M-V is off by a mean of 0.25 eV (2.1%), which passes the limit of 3% that was set beforehand, as do its trends. It had no case like this one, so this counts as unchecked.", "Vertical affinities and the other thresholds have no check of their own."], "check_of_the_search": "120 of these molecules, of up to 25 atoms, were drawn at random and calculated again from other starts, with twice the search. Of 63 main-group ones, 59 kept their ionisation energies and adiabatic affinity within 0.05 eV (about 0.5% of an ionisation energy), and in 1 a value changed by over 0.2 eV or only one search found the ion. Of 57 with a transition metal, 54 kept their ionisation energies and adiabatic affinity within 0.05 eV (about 0.5% of an ionisation energy), and in none a value changed by over 0.2 eV or only one search found the ion.", "check_in_a_second_code": "Psi4 1.11 repeated ωB97M-V's single points for 56 small molecules drawn at random, from its own first guess and with no search for the electronic state. Of 99 adiabatic ionisation energies and affinities, 88 agree within 0.02 eV (about 0.2% of an ionisation energy, or 1% of an affinity), and 9 differ by over 0.1 eV. In 8 of those Psi4's total energies are the higher, as they would be if it stopped in a higher state. The median difference is 0.3 meV. ", "doubts": ["ωB97X-D3(BJ)'s bonds from iodine to heavy atoms are often 1 to 2% shorter than PBE0-D3(BJ)'s, and probably too short and stiff. We estimate that this lowers every method's vertical affinity and detachment energy by about 0.05 eV for each iodine, and by up to 0.3 eV (10 to 17%) in SnI4.", "Some of these results are doubtful; see the notes after them."], "ionisation": {"vertical_ionisation_energy": {"eV": {"ωB97M-V": 9.43, "PBE0-D3(BJ)": 9.29, "r²SCAN-D4": 9.12, "B2GP-PLYP-D3(BJ)": 8.86, "CCSD(T)": 9.56}, "agreement": "They agree on its sign, and span 0.70 eV (7% of ωB97M-V's).", "of_which_eV": {"spin–orbit": -0.29}}, "adiabatic_ionisation_energy": {"the_ion_is": "rearranged", "eV": {"ωB97M-V": 9.48, "PBE0-D3(BJ)": 9.6, "r²SCAN-D4": 10.09, "B2GP-PLYP-D3(BJ)": 9.02, "CCSD(T)": 9.44}, "agreement": "They agree on its sign, and span 1.07 eV (11% of ωB97M-V's).", "of_which_eV": {"zero-point": 0.0, "spin–orbit": -0.02}}, "the_ion's_relaxation_from_the_neutral's_structure_in_ωB97M-V_eV": -0.21, "the_orbital_that_is_emptied_in_ωB97M-V": {"percent_on": {"Ni 3d": 66, "I 5p": 34}, "rms_radius_Å": 1.7, "without_that_electron_it_is_a": "quartet"}, "notes": ["NiI2⁺ has 1 new I–I contact at a bonding distance (2.66 Å).", "A spectrum is unlikely to show the adiabatic value, since that form is so unlike the neutral, and a barrier may lie between them.", "In the search's def2-SVP, the lowest form with the neutral's bonds is a quartet 0.4 eV higher, which may not be a minimum."]}, "attachment": {"vertical_electron_affinity": {"eV": {"ωB97M-V": 3.38, "PBE0-D3(BJ)": 3.15, "r²SCAN-D4": 2.84, "B2GP-PLYP-D3(BJ)": 3.84, "CCSD(T)": 3.38}, "agreement": "They agree on its sign, and span 1.00 eV (30% of ωB97M-V's).", "of_which_eV": {"spin–orbit": -0.02}}, "adiabatic_electron_affinity": {"eV": {"ωB97M-V": 3.43, "PBE0-D3(BJ)": 3.19, "r²SCAN-D4": 2.87, "B2GP-PLYP-D3(BJ)": 3.88, "CCSD(T)": 3.42}, "agreement": "They agree on its sign, and span 1.01 eV (29% of ωB97M-V's).", "of_which_eV": {"zero-point": 0.0, "spin–orbit": -0.01}}, "anion's_vertical_detachment_energy": {"eV": {"ωB97M-V": 3.46, "PBE0-D3(BJ)": 3.22, "r²SCAN-D4": 2.92, "B2GP-PLYP-D3(BJ)": 3.88, "CCSD(T)": 3.45}, "agreement": "They agree on its sign, and span 0.96 eV (28% of ωB97M-V's).", "of_which_eV": {"spin–orbit": -0.02}}, "the_ion's_relaxation_from_the_neutral's_structure_in_ωB97M-V_eV": -0.04, "the_extra_electron's_orbital_in_the_relaxed_anion_in_ωB97M-V": {"percent_on": {"Ni 3d": 86, "I 5p": 13}, "rms_radius_Å": 1.3, "without_that_electron_it_is_a": "triplet"}}, "breaking": {"a_threshold_is": "The least energy that an electron has to bring, for two parts at rest in their lowest forms. An ion can appear later than that, since no barrier or rate of breaking is calculated, and attachment happens only at the molecule's resonances, which aren't calculated either. A negative threshold means that the step gives out energy. To break a bond into neutrals or an ion pair, an electron usually has to excite the molecule first, which can take several eV more than the energy given. Only the breaks that are listed were calculated, and another, such as one within a ligand or the loss of H2 or HX, may need less.", "breaks": [{"parts": [{"species": "NiI", "name": "nickel monoiodide", "spins": {"NiI": "doublet", "NiI⁺": "triplet", "NiI⁻": "triplet"}, "in_ωB97M-V_eV": {"adiabatic ionisation energy": 8.59, "adiabatic electron affinity": 1.36}}, {"species": "I", "name": "iodine atom", "spins": {"I": "doublet", "I⁺": "triplet", "I⁻": "singlet"}, "in_ωB97M-V_eV": {"adiabatic ionisation energy": 10.32, "adiabatic electron affinity": 2.92}}], "thresholds": [{"bond dissociation energy at 0 K": "NiI2 → NiI + I", "eV": {"ωB97M-V": 2.23, "PBE0-D3(BJ)": 2.55, "r²SCAN-D4": 3.01, "B2GP-PLYP-D3(BJ)": 1.86, "CCSD(T)": 2.38}, "agreement": "They agree on its sign, and span 1.15 eV (52% of ωB97M-V's).", "of_which_eV": {"zero-point": -0.02, "spin–orbit": -0.29}}, {"dissociative ionisation": "e⁻ + NiI2 → NiI⁺ + I + 2 e⁻", "eV": {"ωB97M-V": 10.82, "PBE0-D3(BJ)": 10.98, "r²SCAN-D4": 11.13, "B2GP-PLYP-D3(BJ)": 11.14, "CCSD(T)": 11.04}, "agreement": "They agree on its sign, and span 0.32 eV (3% of ωB97M-V's).", "of_which_eV": {"zero-point": -0.02, "spin–orbit": -0.45}, "dissociation_energy_of_NiI2⁺_into_these_in_ωB97M-V_eV": 1.34}, {"dissociative ionisation": "e⁻ + NiI2 → NiI + I⁺ + 2 e⁻", "eV": {"ωB97M-V": 12.55, "PBE0-D3(BJ)": 12.91, "r²SCAN-D4": 13.39, "B2GP-PLYP-D3(BJ)": 12.13, "CCSD(T)": 12.64}, "agreement": "They agree on its sign, and span 1.26 eV (10% of ωB97M-V's).", "of_which_eV": {"zero-point": -0.02, "spin–orbit": -0.5}, "dissociation_energy_of_NiI2⁺_into_these_in_ωB97M-V_eV": 3.07}, {"dissociative attachment": "e⁻ + NiI2 → NiI⁻ + I", "eV": {"ωB97M-V": 0.87, "PBE0-D3(BJ)": 1.11, "r²SCAN-D4": 1.36, "B2GP-PLYP-D3(BJ)": 1.37, "CCSD(T)": 1.02}, "agreement": "They agree on its sign, and span 0.50 eV (57% of ωB97M-V's).", "of_which_eV": {"zero-point": -0.03, "spin–orbit": -0.26}, "dissociation_energy_of_NiI2⁻_into_these_in_ωB97M-V_eV": 4.3}, {"dissociative attachment": "e⁻ + NiI2 → NiI + I⁻", "eV": {"ωB97M-V": -0.7, "PBE0-D3(BJ)": -0.42, "r²SCAN-D4": 0.01, "B2GP-PLYP-D3(BJ)": -1.05, "CCSD(T)": -0.56}, "agreement": "They leave its sign open, as one is within 0.05 eV of zero, and span 1.06 eV (151% of ωB97M-V's).", "of_which_eV": {"zero-point": -0.02, "spin–orbit": 0.02}, "dissociation_energy_of_NiI2⁻_into_these_in_ωB97M-V_eV": 2.74}, {"ion pair": "e⁻ + NiI2 → NiI⁺ + I⁻ + e⁻", "eV": {"ωB97M-V": 7.89, "PBE0-D3(BJ)": 8.01, "r²SCAN-D4": 8.12, "B2GP-PLYP-D3(BJ)": 8.22, "CCSD(T)": 8.1}, "agreement": "They agree on its sign, and span 0.33 eV (4% of ωB97M-V's).", "of_which_eV": {"zero-point": -0.02, "spin–orbit": -0.15}}]}], "notes": ["In ωB97M-V the lowest dissociative ionisation here is e⁻ + NiI2 → NiI⁺ + I + 2 e⁻, at 10.82 eV. It's the lowest in the other methods too.", "In ωB97M-V the lowest dissociative attachment here is e⁻ + NiI2 → NiI + I⁻, at -0.70 eV. It's the lowest in the other methods too."]}, "structures": [{"species": "NiI2", "spin": "triplet", "⟨S²⟩_in_ωB97M-V": 2.01, "spins_relaxed": ["singlet", "triplet"], "in_ωB97X-D3(BJ)": {"parts": [{"part": "Ni", "count": 1, "Hirshfeld_charge_e": 0.27, "Hirshfeld_spin": 1.59}, {"part": "I", "count": 2, "distances_Å": {"Ni–I": 2.377}, "Hirshfeld_charge_e": -0.13, "Hirshfeld_spin": 0.21}], "angles_degrees": {"I–Ni–I": [180]}, "zero_point_energy_eV": 0.039, "harmonic_wavenumbers_cm⁻¹": "46 50 163 371", "atoms_Å": "Ni 0.000 0.000 0.000; I -2.004 0.482 1.183; I 2.004 -0.482 -1.183"}}, {"species": "NiI2⁺", "spin": "doublet", "⟨S²⟩_in_ωB97M-V": 0.76, "spins_relaxed": ["doublet", "quartet", "sextet"], "starts_relaxed": {"by the learned potential": 48, "by DFT": 14}, "in_ωB97X-D3(BJ)": {"parts": [{"part": "Ni", "count": 1, "Hirshfeld_charge_e": 0.37, "Hirshfeld_spin": 0.92}, {"part": "I", "count": 2, "distances_Å": {"Ni–I": 2.561}, "Hirshfeld_charge_e": 0.31, "Hirshfeld_spin": 0.04}], "angles_degrees": {"I–Ni–I": [63]}, "zero_point_energy_eV": 0.034, "harmonic_wavenumbers_cm⁻¹": "124 180 249", "atoms_Å": "Ni 0.000 0.000 0.000; I -0.073 0.004 2.560; I 2.156 -0.612 1.241"}}, {"species": "NiI2⁻", "spin": "doublet", "⟨S²⟩_in_ωB97M-V": 0.76, "starts_relaxed": {"by the learned potential": 20, "by DFT": 6}, "in_ωB97X-D3(BJ)": {"parts": [{"part": "Ni", "count": 1, "Hirshfeld_charge_e": -0.08, "Hirshfeld_spin": 1.01}, {"part": "I", "count": 2, "distances_Å": {"Ni–I": 2.445}, "Hirshfeld_charge_e": -0.46, "Hirshfeld_spin": -0.01}], "angles_degrees": {"I–Ni–I": [180]}, "zero_point_energy_eV": 0.036, "harmonic_wavenumbers_cm⁻¹": "72 77 139 301", "atoms_Å": "Ni 0.000 0.000 0.000; I 1.208 0.834 1.955; I -1.204 -0.842 -1.954"}}], "notes_on_the_results": {"doubts": ["The spin–orbit shift, which is only rough for a transition metal's ions, is 0.50 eV for e⁻ + NiI2 → NiI + I⁺ + 2 e⁻ (and over 0.3 eV for 1 more threshold).", "The methods disagree on the spin of NiI⁺: the singlet is lower in B2GP-PLYP-D3(BJ), by up to 0.43 eV. The relaxed NiI⁺ is taken as the triplet in every method.", "In B2GP-PLYP-D3(BJ), NiI⁺ slid away from the electronic state that it started in.", "The methods disagree on the spin of NiI⁻: the singlet is lower in B2GP-PLYP-D3(BJ), by up to 0.68 eV. The relaxed NiI⁻ is taken as the triplet in every method.", "In B2GP-PLYP-D3(BJ), NiI⁻ slid away from the electronic state that it started in.", "The lowest state of NiI2⁻ at the neutral's structure differs from the neutral's by more than one electron's orbital, so a spectrum's first strong band may be another's.", "The lowest state of NiI2 at the anion's structure differs from the anion's by more than one electron's orbital, so a spectrum's first strong band may be another's.", "With the spin–orbit shift, which the relaxation lacks, the relaxed NiI2⁺ is 0.05 eV higher than at the neutral's structure, so it may not be the lowest form.", "In r²SCAN-D4 the adiabatic ionisation energy is above the vertical one, by up to 0.71 eV in electronic energy, which a method's own lowest structures and states couldn't give. These are single points on ωB97X-D3(BJ)'s, so at least one of the two values is poor there."]}, "run_times": ["ωB97X-D3(BJ) relaxations of a neutral species, with its vibrations, and its single points in four functionals and with spin–orbit coupling, and its ions at that structure, its Hartree–Fock orbitals and its dipole in small fields, in PySCF, 3 runs (1 to 3 atoms): 43 to 949 s each on 4 vCPUs (AMD EPYC, Intel Xeon).", "CCSD(T) in a quadruple-zeta basis, in PySCF, 9 runs (2 to 3 atoms): 130 to 727 s each on 8 vCPUs (AMD EPYC).", "search over the ions' shapes, conformers and spins, with the learned potential OrbMol-v2 (3 atoms): 18 s on 4 vCPUs (AMD EPYC).", "ωB97X-D3(BJ) relaxations of a cation, with its vibrations, and its single points in four functionals and with spin–orbit coupling, in PySCF, 3 runs (1 to 3 atoms): 61 to 919 s each on 4 vCPUs (AMD EPYC, Intel Xeon).", "ωB97X-D3(BJ) relaxations of an anion, with its vibrations, and its single points in four functionals and with spin–orbit coupling, in PySCF, 3 runs (1 to 3 atoms): 39 to 715 s each on 4 vCPUs (AMD EPYC, Intel Xeon).", "CCSD(T) in a quadruple-zeta basis, in PySCF, 3 runs (1 atoms): 11 to 45 s each on 4 vCPUs (AMD EPYC)."]}